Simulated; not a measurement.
{"formula": "CaGa2O4", "space_group": "P2_1/c", "property": "point defect", "of": {"defect": "interstitial H"}, "method": {"name": "DD-RSH-CAM supercell at one k-point, with the atoms held where r²SCAN left them after a search in PBEsol, and corrected for its size", "program": "VASP 6.6.1, with our DFT code for the band gap and the permittivities, and pydefect 0.10.1 for the correction", "known_error": "Hydrogen's levels were 0.13 eV from measured ones on average in eight semiconductors, though in wide gaps it came out deep where a shallow state is also seen."}, "notes": ["Charges from +1 to −1 were calculated, in a supercell of 112 atoms whose images lie 11.9 Å apart. There, at one mean-value k-point, away from Γ, VASP relaxed eleven defect structures with PBEsol, and then, with r²SCAN, the best at each charge that the defect held. A relaxation stops, often at its first step in the second functional, once it is predicted to gain under 4 meV more in the first or 8 meV in the second, and that gain is counted. One that runs out of steps may have up to 50 meV left. The size correction (after Kumagai and Oba) uses a static permittivity of 9.2 to 11.5 by axis.", "Only its likeliest places were calculated, so a lower one may have been missed. Only the nearest neighbours are listed, so longer bonds may be left out.", "In our tests on nine oxides of Zn, Cd or main-group metals, DD-RSH-CAM's gap was always wider than the measured one, by 0.7 eV on average. So this gap may be too wide, and levels may lie nearer one edge or both than is given.", "The remaining notes are on the crystal's structure and ground state.", "The gap in r²SCAN is typically 20 to 30% too narrow, by our tests."], "caution": "Some of these results are doubtful; see the notes after them.", "values": {"host_band_gap_eV": 6.8, "stable_charges": [1, -1], "transition_levels": [{"charges": "+1/-1", "above_valence_band_eV": 5.58, "below_conduction_band_eV": 1.23}]}, "structure": {"cell": {"a": 7.967, "b": 8.807, "c": 10.588, "beta": 94.86}, "sites": [["Ca", "4e", -0.0009, 0.2127, 0.1297], ["Ca", "4e", 0.4615, 0.236, 0.1468], ["Ga", "4e", 0.1749, 0.554, 0.1392], ["Ga", "4e", 0.2356, 0.059, 0.3698], ["Ga", "4e", 0.2898, 0.6096, 0.6177], ["Ga", "4e", 0.3011, 0.0951, 0.8907], ["O", "4e", 0.029, 0.5285, 0.825], ["O", "4e", 0.1362, 0.7426, 0.0702], ["O", "4e", 0.2085, 0.0703, 0.044], ["O", "4e", 0.2317, 0.2454, 0.2856], ["O", "4e", 0.2753, 0.0848, 0.5411], ["O", "4e", 0.2752, 0.587, 0.303], ["O", "4e", 0.3723, 0.5633, 0.7819], ["O", "4e", 0.4871, 0.6639, 0.5525]], "relaxed_in": "r²SCAN", "starting_structure": "a measured one from the Crystallography Open Database"}, "ground_state": {"method": "r²SCAN", "program": "our DFT code", "energy_above_hull_meV_per_atom": 1, "magnetic_order": "none"}, "notes_on_the_results": {"notes": ["VASP then ran DD-RSH-CAM on two of the defect's structures and on the perfect cell, with the atoms held. Those are the states that were stable in r²SCAN or might become so, and the hybrid hasn't tested any other charge. The valence-band top is the perfect cell's highest level, moved by r²SCAN's step from its k-point to the true top, and the gap of 6.8 eV is DD-RSH-CAM's by our DFT code. DD-RSH-CAM's share of exact exchange falls from 100% at short range to 31% at long range, which is the inverse of the crystal's electronic permittivity, and is half way between at 0.4 Å.", "As the Fermi level rises through the gap, the defect's charge goes from +1 to −1. (+1/−1) lies 5.58 eV above the valence-band top and 1.23 eV below the conduction-band bottom. It takes more than one electron at once (negative U), and there the charge 0 lies 1.18 eV higher by a hydrogen-like estimate.", "Counting from the valence-band top, the study from r²SCAN's energies, in HSE06's gap of 4.9 eV, has (+1/−1) at 3.98 eV. That puts (+1/−1) 0.90 eV below HSE06's conduction-band bottom.", "At a charge of +1, it has 1 O at 1.02 Å. At a charge of −1, it has 2 Ga at 1.79 to 2.04 Å and 1 Ca at 2.45 Å.", "Another form of this crystal is 3 meV per atom lower, so this one may be unstable to a distortion that this supercell can't hold."]}, "run_times": {"this_property": ["Our DFT code, r²SCAN DFPT permittivity and Born charges with their ground state (56 atoms, 18 k-points, further k-points of its own for the field's response): 92 s on 16 vCPUs (AMD EPYC).", "Our DFT code, RPA@r²SCAN dielectric matrix at one q-point with its ground state (56 atoms, 1 k-point, 3,088 empty bands, 100 eV screening cutoff): 3.1 min on 16 vCPUs (AMD EPYC).", "Our DFT code, DD-RSH-CAM single point (56 atoms, 8 k-points): 4.3 min on 32 vCPUs (AMD EPYC).", "Our DFT code, r²SCAN single point (56 atoms, 18 k-points): 14 s on 16 vCPUs (AMD EPYC).", "Our DFT code, HSE06 single point (56 atoms, 8 k-points): 2.6 min on 32 vCPUs (AMD EPYC).", "Our DFT code, r²SCAN single point with band energies (56 atoms, 36 k-points, bands at 4 k-points): 22 s on 16 vCPUs (AMD EPYC).", "Our DFT code, r²SCAN DFPT Γ-point phonons, permittivity and Born charges with their ground state (56 atoms, 18 k-points, further k-points of its own for the field's response): 12 min on 16 vCPUs (AMD EPYC).", "pydefect, finite-size charge corrections, 13 runs: 2 to 3 s each on 4 vCPUs (AMD EPYC), summing to 34 s.", "Its runs, timed or not, include those on the perfect crystal, and the semilocal search for the defect's structures."]}}